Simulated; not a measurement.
{"formula": "CuIr2O6", "space_group": "P4_2/mnm", "property": "relaxed structure and formation energy", "method": {"name": "r²SCAN", "program": "our DFT code", "known_error": "On oxides and halides in our tests, it missed measured formation enthalpies by 0.07 eV per atom and volumes by 1% on average. Its competing phases and elements may have used any of our builds. Put on one zero, their energies agreed within 0.13 meV per atom in nine of ten, but about one magnetic run in fifty ended in another state."}, "notes": ["A learned potential took the relaxation's first steps, and DFT finished it. No distortion of lower symmetry was looked for, except any that an order of spins or orbitals brings, so the crystal may be unstable against one.", "The values with spin–orbit coupling rest on a further run, with no atom moved and the spins started along c. All the others leave it out. In our tests on six compounds, our DFT code and VASP differed by 0.01 eV per atom on average in the coupling's effect on the formation energy.", "The hull is built from a list of measured and predicted phases of these elements, in the same method. Most of those were relaxed by a learned potential and then loosely by DFT, which in a few left the potential's cell as it was.", "In our tests the cohesive energies of 22 transition metals missed by 0.4 eV per atom on average, and a compound carries its elements' errors in proportion.", "The states at the Fermi level are averaged over about 0.1 eV.", "A label such as O1 counts that element's sites, in the structure's order.", "The formation energy is relative to fcc Cu, fcc Ir and O₂ molecules.", "Our list of phases has no other structure of this formula, so none was compared.", "r²SCAN binds monovalent Cu in oxides too weakly against divalent Cu and the metal, by about 0.1 eV for each Cu atom in our test against measurement. So it makes Cu₂O unstable against CuO and Cu, though the real one is stable.", "Without a U, r²SCAN can turn an insulating oxide or halide with moments into a metal.", "r²SCAN can give a metal moments that are too large, or that the real one lacks, and can choose the wrong order."], "caution": "Some of these results are doubtful; see the notes after them.", "structure": {"cell": {"a": 4.479, "c": 9.284}, "sites": [["Cu", "2a", 0, 0, 0], ["Ir", "4e", 0, 0, 0.3327], ["O", "4f", 0.3095, 0.3095, 0], ["O", "8j", 0.3028, 0.3028, 0.3314]], "relaxed_in": "r²SCAN", "before_relaxation": {"source": "a guess, made by putting other elements into another crystal's structure, and relaxing or resizing it with learned potentials", "space_group": "P4_2/mnm", "cell": {"a": 4.483, "c": 9.417}, "sites": [["Cu", "2a", 0, 0, 0], ["Ir", "4e", 0, 0, 0.3324], ["O", "4f", 0.3096, 0.3096, 0], ["O", "8j", 0.3019, 0.3019, 0.3282]]}}, "values": {"formation_energy_eV_per_atom": -0.839, "energy_above_hull_meV_per_atom": 0, "cohesive_energy_eV_per_atom": 4.75, "band_gap_eV": 0.0, "states_at_fermi_level_per_eV_per_atom": 0.47, "unenhanced_sommerfeld_coefficient_mJ_per_K2_per_mol_of_atoms": 1.11, "density_g_per_cm3": 9.7, "volume_Å3_per_atom": 10.35, "magnetic_order": "antiferromagnetic", "kind_of_order_is_decided_in_this_method": true, "net_moment_μB_per_formula_unit": 0.0, "formation_energy_with_spin_orbit_eV_per_atom": -0.864, "band_gap_with_spin_orbit_eV": 0.0, "states_at_fermi_level_with_spin_orbit_per_eV_per_atom": 0.51, "dimensions_of_bonding": 3, "is_polar": false, "nearest_neighbours_Å": {"Ir–O": 1.92, "Cu–O": 1.96}, "neighbours": {"Cu": "6 O (2 at 1.96 and 4 at 2.00 Å) [CuO₆ octahedron, angles 77 to 103°]", "Ir": "6 O (2 at 1.92 and 4 at 1.97 Å) [IrO₆ octahedron, angles 76 to 103°]", "O1": "1 Cu at 1.96 Å and 2 Ir at 1.97 Å", "O2": "2 Ir at 1.92 and 1.97 Å and 1 Cu at 2.00 Å"}, "shortest_distances_of_other_pairs_Å": {"Cu–Ir": 3.09, "Ir–Ir": 3.11}, "lowest_mixture_of_other_formulas": [{"formula": "CuIrO4", "space_group": "I4_1md", "share_of_atoms": 0.667, "formation_energy_eV_per_atom": -0.75, "structure_is_from": "Alexandria"}, {"formula": "IrO2", "space_group": "P4_2/mnm", "share_of_atoms": 0.333, "formation_energy_eV_per_atom": -0.949, "structure_is_from": "the Materials Project"}], "energy_above_that_mixture_meV_per_atom": -23}, "notes_on_the_results": {"notes": ["Through its 6 O, Cu shares edges with 2 Ir, and corners with 8 Ir. Through its 6 O, Ir shares edges with 1 Cu and 1 Ir, and corners with 4 Cu and 4 Ir (Ir–O–Ir 130°).", "The relaxed crystal is itself among the listed phases, one built by analogy with a form of CuSb₂O₆.", "In its magnetic order, a distortion strains the crystal by up to 0.4% and shifts atoms by up to 0.03 Å, which is averaged out in the structure that is given."]}, "run_times": {"relaxation_and_ground_state": ["The learned potential PET-MAD, first guess at the structure, which DFT may not use (18 atoms): 15 s on 4 vCPUs (AMD EPYC).", "Our DFT code, r²SCAN single point, 17 runs (18 atoms): from 9 s (144 k-points, light settings) to 68 s (144 k-points, spin-polarised, light settings) on 4 vCPUs (AMD EPYC), summing to 11 min.", "Our DFT code, r²SCAN single point, 11 runs (spin-polarised): from 14 s (18 atoms, 486 k-points) to 49 s (36 atoms, 256 k-points) on 16 vCPUs (AMD EPYC), summing to 3.9 min.", "Our DFT code, r²SCAN relaxation, 3 runs (spin-polarised): from 20 s (18 atoms, 196 k-points, 6 steps) to 33 s (36 atoms, 112 k-points, 6 steps) on 16 vCPUs (AMD EPYC), summing to 79 s.", "Our DFT code, r²SCAN single point with band energies (36 atoms, 256 k-points, bands at 170 k-points, spin-polarised): 1.8 min on 16 vCPUs (AMD EPYC).", "Our DFT code, r²SCAN single point with density of states (36 atoms, 70 k-points, 560-point k-mesh for the density of states, spin-polarised): 70 s on 16 vCPUs (AMD EPYC).", "Our DFT code, r²SCAN+SOC single point with density of states (36 atoms, 70 k-points, 560-point k-mesh for the density of states): 26 min on 16 vCPUs (AMD EPYC).", "Together these used 9.9 vCPU-hours."]}}